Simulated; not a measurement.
{"formula": "HfN", "space_group": "Fm-3m", "property": "the elastic constants, and the bulk, shear and Young's moduli, in HSE06", "method": {"name": "small strains in HSE06, starting from the crystal as relaxed in HSE06", "program": "dft", "run_in": "HSE06", "as_run": ["The DFT code strained the relaxed crystal in HSE06. Its stresses are corrected for a coarse k-mesh by runs of r²SCAN. r²SCAN has next to no gap there, so that correction is rough."], "in_general": "The crystal is relaxed in HSE06, with D3 dispersion if its ground state is in HSE06+D3 or has layers, chains or molecules, and strained slightly along each independent direction, in its magnetic order. Each cell's atoms are relaxed on a coarse k-mesh, and r²SCAN's change of stress on a fine one corrects for that, except in magnetic, correlated or nearly gapless insulators. The moduli are Hill's means at 0 K. The DFT code relaxes the crystal and each strained cell's atoms, and gives the stresses. Our own scripts combine them and fit the constants."}, "caution": "Some of these results are doubtful; see the notes after them.", "structure": {"cell": {"a": 4.52}, "sites": [["Hf", "4a", 0, 0, 0], ["N", "4b", 0.5, 0.5, 0.5]], "relaxed_in": "HSE06", "starting_structure": "a measured one from the Crystallography Open Database"}, "values": {"bulk_modulus_in_HSE06_in_GPa": 288, "shear_modulus_in_HSE06_in_GPa": 170, "Young's_modulus_in_HSE06_in_GPa": 426}, "notes_on_the_results": {"notes": ["The DFT code strained the relaxed crystal in HSE06. Its stresses are corrected for a coarse k-mesh by runs of r²SCAN. r²SCAN has next to no gap there, so that correction is rough.", "Elastic constants in GPa (atoms relaxed under strains of about 2%): C₁₁ = 620, C₁₂ = 122, C₄₄ = 131.", "A polycrystal, by Hill's mean: bulk modulus 288 GPa, shear modulus 170 GPa, Young's modulus 426 GPa, Poisson's ratio 0.25.", "With 2,744 k-points on the coarse mesh in place of 1,728, the bulk and shear moduli are 288 and 169 GPa, and single strains' stiffnesses move by up to 1%.", "Held at the hybrid's lattice and not its own, and with its atoms relaxed, r²SCAN gives a bulk modulus of 288 GPa and a shear modulus of 166 GPa."], "on_the_method": {"caveats": ["With 2,744 k-points on the coarse mesh in place of 1,728, the bulk and shear moduli are 288 and 169 GPa, and single strains' stiffnesses move by up to 1%."]}}, "run_times": {"this_calculation": ["r²SCAN relaxation in a fixed cell for the elastic constants (2 atoms, 26×26×26 k-mesh, 1 step): 12 s on 4 vCPUs (Intel Xeon).", "r²SCAN relaxation in a fixed cell for the elastic constants, 2 runs (2 atoms, 26×26×26 k-mesh, 1 step): 10 s each on 16 vCPUs (AMD EPYC).", "HSE06 relaxation in a fixed cell for the elastic constants, 2 runs (2 atoms, 12×12×12 k-mesh, 1 step): 94 s to 2.9 min each on 16 vCPUs.", "r²SCAN single point for the elastic constants, 6 runs (2 atoms): from 3 s (14×14×14 k-mesh) to 74 s (26×26×26 k-mesh) on 4 vCPUs, summing to 2.9 min.", "HSE06 single point for the elastic constants, 2 runs (2 atoms, 14×14×14 k-mesh): 1.7 to 3.2 min each on 16 vCPUs (AMD EPYC).", "Together these used 2.8 vCPU-hours."]}}